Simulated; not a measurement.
{"formula": "AuBiAs2", "space_group": "C2/m", "property": "electric field gradients and quadrupole couplings", "method": {"name": "r²SCAN", "program": "dft", "known_error": "These runs use's own PAW data, which differ from the ground state's."}, "notes": ["Spin–orbit coupling is left out, which can move the gradients at and beside Au and Bi. In our tests it moved some heavy elements' by next to nothing, and Bi's in Bi₂Se₃ by over half."], "caution": "Some of these results are doubtful; see the notes after them.", "values": {"sites": {"Au": {"Vzz_1e21_V_per_m2": -18.6, "asymmetry": 0.83, "isotope": "197Au", "quadrupole_coupling_size_MHz": 247, "highest_NQR_line_MHz": 137}, "Bi": {"Vzz_1e21_V_per_m2": -26.9, "asymmetry": 0.81, "Vzz_axis": "along c", "isotope": "209Bi", "quadrupole_coupling_size_MHz": 274, "highest_NQR_line_MHz": 43.2}, "As": {"Vzz_1e21_V_per_m2": 7.2, "asymmetry": 0.93, "isotope": "75As", "quadrupole_coupling_size_MHz": 54.2, "highest_NQR_line_MHz": 30.7}}}, "structure": {"cell": {"a": 11.811, "b": 3.605, "c": 4.837, "beta": 110.63}, "sites": [["Au", "2a", 0, 0, 0], ["Bi", "2d", 0, 0.5, 0.5], ["As", "4i", 0.2334, 0, 0.1545]], "relaxed_in": "r²SCAN", "starting_structure": "a calculated one from the Alexandria database"}, "ground_state": {"method": "r²SCAN", "program": "dft", "energy_above_hull_meV_per_atom": 33, "magnetic_order": "none"}, "notes_on_the_results": {"notes": ["The gradients are for atoms at rest. Vzz is the tensor's principal value of largest size. A coupling is the size of eQVzz/h, for the isotope's tabulated quadrupole moment Q (Stone, IAEA, INDC(NDS)-0833, 2021, and for Bi arXiv:2503.19488).", "By Löwdin's projections in the DFT code, Bi's p orbital along the axis of Vzz holds 1.19 electrons, and the two across it 0.95 each on average. These counts move charge from anions to cations, so they compare only between sites with like neighbours, and to about 0.03 electron. In our tests such counts followed large changes of a gradient, but not always those of about 10%.", "The gradient at Au is less sure than the known error says. Those of linear gold(I) were 11 to 38% too small, and those of square-planar gold(III) up to 1.9 mm/s off, most of all where the measured one is near zero.", "At Au and As, a coarser mesh of k-points may change the gradient by up to a quarter, or by 0.04 × 10²¹ V/m² where it is small.", "Where the asymmetry is near 1, Vzz's sign and axis say little."]}, "run_times": {"this_property": ["r²SCAN single point with electric field gradients (4 atoms, 10,584 k-points): 1.9 min on 16 vCPUs (Intel Xeon).", "r²SCAN single point with electric field gradients on a coarser k-mesh as a check (4 atoms, 4,608 k-points): 2.6 min on 4 vCPUs (Intel Xeon).", "r²SCAN single point (4 atoms, 2,520 k-points): 23 s on 16 vCPUs (AMD EPYC).", "Together these used 47 vCPU-minutes."]}}